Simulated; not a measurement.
{"formula": "CuNiSnS4", "space_group": "Imma", "property": "Bader charges", "method": {"name": "r²SCAN, with Bader's analysis of the density", "program": "our DFT code", "known_error": "In our tests on over 100 crystals, our DFT code's and VASP's mean charges of an element differed by 0.01 e in the median, and by about 0.3 e at most, in perchlorates, where our DFT code's match a calculation with all the electrons."}, "notes": ["Sites are numbered by element in the order of the structure's list, and are given only where an element's atoms differ by 0.05 e or more.", "A Bader charge is not an oxidation state: in a salt it's usually smaller, and in an alloy it also counts how the atoms share the space.", "Our own script averages the atoms' charges, and gives any maximum of the density on a bond between two like atoms of a non-metal or metalloid to those atoms.", "Electrons between the atoms, as in an electride, count as an atom's unless the density has a maximum there.", "The values leave out spin–orbit coupling.", "The remaining notes are on the crystal's structure and ground state.", "Without a U, r²SCAN can turn an insulating sulfide or selenide with moments into a metal, as r²SCAN did GaV₄S₈ in our tests, though most such metals had no gap in HSE06 either.", "r²SCAN can give a metal moments that are too large, or that the real one lacks, and can choose the wrong order."], "structure": {"cell": {"a": 7.091, "b": 7.237, "c": 9.963}, "sites": [["Cu", "4e", 0, 0.25, 0.6343], ["Ni", "4c", 0.25, 0.25, 0.25], ["Sn", "4a", 0, 0, 0], ["S", "8h", 0, 0.024, 0.2521], ["S", "8i", 0.2474, 0.25, 0.4852]], "relaxed_in": "r²SCAN", "starting_structure": "a calculated one from the Alexandria database"}, "values": {"mean_charges_e": {"Cu": 0.62, "Ni": 0.83, "Sn": 1.69, "S": -0.78}, "charges_of_unlike_sites_e": {"S1": -0.75, "S2": -0.82}, "mean_basin_volumes_Å3": {"Cu": 14.1, "Ni": 10.1, "Sn": 14.2, "S": 22.4}}, "ground_state": {"method": "r²SCAN", "program": "our DFT code", "energy_above_hull_meV_per_atom": 26, "magnetic_order": "ferromagnetic"}, "run_times": {"this_property": ["Our DFT code, r²SCAN single point with Bader charges (14 atoms, 384 k-points, spin-polarised): 61 s on 16 vCPUs (AMD EPYC)."]}}